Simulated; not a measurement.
{"formula": "Zr2CuGa2", "space_group": "P4/mbm", "property": "Bader charges", "method": {"name": "r²SCAN, with Bader's analysis of the density", "program": "our DFT code", "known_error": "In our tests on over 100 crystals, our DFT code's and VASP's mean charges of an element differed by 0.01 e in the median, and by about 0.3 e at most, in perchlorates, where our DFT code's match a calculation with all the electrons."}, "notes": ["A Bader charge is not an oxidation state: in a salt it's usually smaller, and in an alloy it also counts how the atoms share the space.", "Our own script averages the atoms' charges, and gives any maximum of the density on a bond between two like atoms of a non-metal or metalloid to those atoms.", "Electrons between the atoms, as in an electride, count as an atom's unless the density has a maximum there."], "structure": {"cell": {"a": 6.453, "c": 4.223}, "sites": [["Zr", "4g", 0.1682, 0.6682, 0], ["Cu", "2b", 0, 0, 0.5], ["Ga", "4h", 0.3615, 0.8615, 0.5]], "relaxed_in": "r²SCAN", "starting_structure": "a calculated one from the Alexandria database"}, "values": {"mean_charges_e": {"Zr": 1.34, "Cu": -0.68, "Ga": -0.99}, "mean_basin_volumes_Å3": {"Zr": 16.0, "Cu": 17.8, "Ga": 19.0}}, "ground_state": {"method": "r²SCAN", "program": "our DFT code", "energy_above_hull_meV_per_atom": 70, "magnetic_order": "none"}, "notes_on_the_results": {"notes": ["The remaining notes are on the crystal's structure and ground state.", "Another structure of this formula, one from Alexandria in space group C2/m, lies 64 meV per atom below the crystal."]}, "run_times": {"this_property": ["Our DFT code, r²SCAN single point with Bader charges (10 atoms, 504 k-points): 57 s on 4 vCPUs (Intel Xeon)."]}}